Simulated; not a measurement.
{"formula": "Ag3TaTe2Se2", "space_group": "Cmm2", "property": "Seebeck coefficient against doping and temperature", "of": {"carriers": "holes"}, "method": {"name": "Boltzmann equation at a constant relaxation time, on r²SCAN's bands with spin–orbit coupling and without rVV10", "program": "The DFT code and BoltzTraP2 26.3.1", "known_error": "In our only tests with gaps over 1 eV in r²SCAN, on three oxides and TiCoSb, whose gaps reach 2.2 eV, it fell short of all 14 measured coefficients, typically by a third."}, "notes": ["BoltzTraP2 interpolated the bands from 205 k-points that symmetry leaves distinct, and misses further points near the edges by about 2 meV.", "Each mass is that of one parabolic band with as many holes and the same conductivity or Seebeck coefficient.", "The values without an axis are for grains of all orientations side by side.", "While one sign of carrier conducts, the coefficient depends on how the relaxation time changes with energy, and not on its length. The second set of values has scattering in proportion to the density of states, which in doped crystals missed measurements by more, nearly always falling short, and sometimes had the wrong sign.", "Doping only moves the Fermi level in the static crystal's bands, which is crude at 10²¹ per cm³. Phonon drag and polarons are left out, and whether the crystal can be so doped or so heated isn't calculated.", "The remaining notes are on the crystal's structure and ground state.", "r²SCAN+rVV10 puts Cu's and Ag's filled d levels too high, so such a compound's gap is typically 0.6 to 1.1 eV too narrow, and can close."], "caution": "Some of these results are doubtful; see the notes after them.", "structure": {"cell": {"a": 8.58, "b": 9.116, "c": 6.233}, "sites": [["Ag", "2a", 0, 0, 0], ["Ag", "4c", 0.25, 0.25, 0.4907], ["Ta", "2a", 0, 0, 0.4968], ["Te", "4d", 0.26, 0, 0.2484], ["Se", "4e", 0, 0.2191, 0.7258]], "relaxed_in": "r²SCAN+rVV10", "starting_structure": "a calculated one, made by putting other elements into a structure from the Materials Project or the Crystallography Open Database and relaxing it with the learned potential PET-OMat"}, "values": {"net_doping_per_cm3": [1e+18, 1e+19, 1e+20, 1e+21], "seebeck_coefficient_microvolt_per_K": {"300 K": [411, 220, 83, 49], "600 K": [528, 334, 173, 87], "900 K": [618, 423, 245, 116]}, "seebeck_coefficient_with_scattering_by_density_of_states_microvolt_per_K": {"300 K": [356, 166, 27, 11], "600 K": [443, 247, 75, 18], "900 K": [507, 310, 128, 27]}, "seebeck_coefficient_by_axis_microvolt_per_K": {"a": {"300 K": [412, 221, 81, 41], "600 K": [523, 328, 164, 75], "900 K": [606, 410, 231, 103]}, "b": {"300 K": [416, 225, 91, 51], "600 K": [543, 350, 190, 90], "900 K": [637, 442, 262, 119]}, "c": {"300 K": [403, 213, 75, 59], "600 K": [516, 322, 163, 99], "900 K": [612, 417, 242, 127]}}, "conductivity_over_relaxation_time_1e18_per_ohm_m_s": {"300 K": [0.049, 0.48, 4.0, 29], "600 K": [0.042, 0.41, 3.7, 27], "900 K": [0.035, 0.35, 3.3, 25]}, "conductivity_over_relaxation_time_by_axis_1e18_per_ohm_m_s": {"a": {"300 K": [0.06, 0.59, 5.0, 30], "600 K": [0.051, 0.5, 4.4, 28], "900 K": [0.041, 0.41, 3.8, 26]}, "b": {"300 K": [0.043, 0.42, 3.8, 35], "600 K": [0.039, 0.39, 3.7, 33], "900 K": [0.036, 0.36, 3.5, 30]}, "c": {"300 K": [0.044, 0.42, 3.3, 20], "600 K": [0.035, 0.34, 2.9, 21], "900 K": [0.028, 0.28, 2.5, 20]}}, "undoped_seebeck_coefficient_microvolt_per_K": {"900 K": 438}, "undoped_seebeck_coefficient_with_scattering_by_density_of_states_microvolt_per_K": {"900 K": 736}, "undoped_seebeck_coefficient_by_axis_microvolt_per_K": {"a": {"900 K": 440}, "b": {"900 K": 468}, "c": {"900 K": 398}}, "undoped_conductivity_over_relaxation_time_1e18_per_ohm_m_s": {"900 K": 0.0011}, "undoped_conductivity_over_relaxation_time_by_axis_1e18_per_ohm_m_s": {"a": {"900 K": 0.0013}, "b": {"900 K": 0.0011}, "c": {"900 K": 0.00092}}, "undoped_carriers_of_each_sign_per_cm3": {"900 K": 2.4e+16}, "fermi_level_below_the_valence_band_top_eV": {"300 K": [-0.06, 0.01, 0.13, 0.35], "600 K": [-0.18, -0.06, 0.09, 0.33], "900 K": [-0.34, -0.16, 0.04, 0.31]}, "conductivity_mass_in_electron_masses": {"300 K": [0.58, 0.59, 0.7, 0.98], "600 K": [0.67, 0.68, 0.76, 1.0], "900 K": [0.8, 0.81, 0.86, 1.1]}, "seebeck_mass_in_electron_masses": {"300 K": [0.52, 0.53, 0.62, 1.7], "600 K": [0.65, 0.66, 0.81, 1.5], "900 K": [0.88, 0.89, 1.0, 1.4]}, "highest_power_factor_over_relaxation_time_1e10_W_per_m_K2_s": {"300 K": 7.0, "600 K": 21, "900 K": 34}, "doping_at_that_power_factor_per_cm3": {"300 K": 1e+21, "600 K": 9e+20, "900 K": 8e+20}, "seebeck_coefficient_at_that_power_factor_microvolt_per_K": {"300 K": 49, "600 K": 93, "900 K": 126}, "with_a_coefficient_of_at_least_100_microvolt_per_K": {"highest_power_factor_over_relaxation_time_1e10_W_per_m_K2_s": {"300 K": 2.8, "600 K": 21}, "doping_at_that_power_factor_per_cm3": {"300 K": 4e+19, "600 K": 7e+20}, "seebeck_coefficient_at_that_power_factor_microvolt_per_K": {"300 K": 126, "600 K": 101}}, "gap_of_these_bands_eV": 1.41}, "ground_state": {"method": "r²SCAN+rVV10", "program": "dft", "energy_above_hull_meV_per_atom": 73, "magnetic_order": "none"}, "notes_on_the_results": {"notes": ["The bands have a gap of 1.41 eV, against a gap of 1.49 eV without spin–orbit coupling.", "Within 0.3 eV of their top, the valence bands have maxima at the zone-boundary point k = (0, 1, 0.5) (one valley) and at the zone-boundary point k = (0, 1, 0.5) (one valley, 0.20 eV lower). Here k is in the reciprocal axes of the conventional cell. Valleys with a barrier of under 15 meV between them count as one.", "The undoped values hang on the gap, and the coefficient above all on the assumption that electrons and holes have the same relaxation time. At 900 K they hold only for a perfect crystal, since a real one's defects can outnumber so few carriers. At 300 and 600 K the gap is too wide for the sums to give them.", "The highest power factor is sought among the dopings of 10¹⁷ to 10²¹ per cm³ that give the coefficient the carriers' own sign, and leave the Fermi level within 0.5 eV of the gap. At 300 K it is still rising at one of those limits. At 300 and 600 K its coefficient is under 100 μV/K in size, so the carriers' own conduction of heat would leave a poor thermoelectric."]}, "run_times": {"this_property": ["r²SCAN single point, 2 runs (8 atoms): 10 s (36 k-points) and 20 s (150 k-points) on 4 vCPUs (AMD EPYC).", "r²SCAN single point with band energies, 3 runs (8 atoms, 36 k-points): from 11 s (bands at 10 k-points) to 25 s (bands at 66 k-points) on 4 vCPUs (AMD EPYC), summing to 52 s.", "r²SCAN+SOC single point with band energies, 3 runs (8 atoms, 36 k-points): from 15 s (bands at 36 k-points) to 67 s (bands at 155 k-points) on 16 vCPUs, summing to 2.1 min.", "BoltzTraP2, band interpolation and Boltzmann transport (8 atoms, 18 bands, 205 irreducible k-points): 6 s on 4 vCPUs (AMD EPYC).", "BoltzTraP2, band interpolation and search for valleys (8 atoms, 18 bands, 205 irreducible k-points): 3 s on 4 vCPUs (AMD EPYC).", "Together these used 40 vCPU-minutes."]}}